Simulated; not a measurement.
{"formula": "Rb2Mn3Br8", "space_group": "R-3m", "property": "relaxed structure and formation energy", "method": {"name": "r²SCAN+U+rVV10 (U = 1.7 eV on Mn)", "program": "dft", "known_error": "On oxides and halides with a U in our tests, it missed measured formation enthalpies by 0.03 eV per atom and volumes by 2% on average. Its competing phases and elements may have used any of our builds. Put on one zero, their energies agreed within 0.13 meV per atom in nine of ten, but about one magnetic run in fifty ended in another state."}, "notes": ["A learned potential took the relaxation's first steps, and DFT finished it. No distortion of lower symmetry was looked for, except any that an order of spins or orbitals brings, so the crystal may be unstable against one.", "The hull is built from a list of measured and predicted phases of these elements, in the same method. Most of those were relaxed by a learned potential and then loosely by DFT, which in a few left the potential's cell as it was.", "The energies of the metals with a U, and of O₂, F₂ and Cl₂, each have a shift that is fitted to measured formation enthalpies.", "A label such as Br1 counts that element's sites, in the structure's order.", "The formation energy is relative to bcc Rb, Mn's fitted energy and solid Br₂.", "In our tests on five chlorides and bromides, the gap in r²SCAN with a U was up to 1.5 eV too narrow.", "r²SCAN+U+rVV10 can choose the wrong magnetic order, or give one to a crystal that really has none."], "caution": "Some of these results are doubtful; see the notes after them.", "values": {"formation_energy_eV_per_atom": -1.464, "energy_above_hull_meV_per_atom": 46, "band_gap_eV": 3.5, "gap_is_direct": true, "least_direct_gap_eV": 3.5, "density_g_per_cm3": 3.8, "volume_Å3_per_atom": 32.8, "magnetic_order": "ferromagnetic", "kind_of_order_is_decided_in_this_method": false, "net_moment_μB_per_formula_unit": 15.0, "dimensions_of_bonding": 3, "is_polar": false, "nearest_neighbours_Å": {"Mn–Br": 2.68, "Rb–Br": 3.34}, "neighbours": {"Rb": "6 Br (3 at 3.34 and 3 at 3.38 Å) [distorted RbBr₆ trigonal prism]", "Mn": "6 Br (4 at 2.68 and 2 at 2.77 Å) [MnBr₆ octahedron, angles 87 to 93°]", "Br1": "3 Mn at 2.77 Å", "Br2": "2 Mn at 2.68 Å (95° apart) and 2 Rb at 3.34 and 3.38 Å"}, "shortest_distances_of_other_pairs_Å": {"Mn–Mn": 3.96}, "lowest_mixture_of_other_formulas": [{"formula": "RbMnBr3", "space_group": "Pnma", "share_of_atoms": 0.769, "formation_energy_eV_per_atom": -1.585, "structure_is_by_analogy": true}, {"formula": "MnBr2", "space_group": "P-3m1", "share_of_atoms": 0.231, "formation_energy_eV_per_atom": -1.26}], "energy_above_that_mixture_meV_per_atom": 46}, "structure": {"cell": {"a": 7.922, "c": 23.536}, "sites": [["Rb", "6c", 0, 0, 0.3379], ["Mn", "9d", 0.5, 0, 0.5], ["Br", "6c", 0, 0, 0.1005], ["Br", "18h", 0.1604, 0.8396, 0.2291]], "relaxed_in": "r²SCAN+U+rVV10 (U = 1.7 eV on Mn)", "before_relaxation": {"source": "a calculated one, made by putting other elements into a structure from the Materials Project or the Crystallography Open Database and relaxing it with the learned potential PET-OMat", "space_group": "R-3m", "cell": {"a": 8.074, "c": 23.841}, "sites": [["Rb", "6c", 0, 0, 0.3402], ["Mn", "9d", 0.5, 0, 0.5], ["Br", "6c", 0, 0, 0.1027], ["Br", "18h", 0.1568, 0.8432, 0.228]]}}, "notes_on_the_results": {"notes": ["Another state ties with parallel spins, which are shown by convention.", "Through its 6 Br, Mn shares edges with 4 Mn. That count leaves out Rb.", "Another structure of this formula, one from Alexandria in space group C2/m, lies 4 meV per atom below the crystal, which counts as a tie, and has nearly the same volume.", "The magnetic order is undecided, since the lowest states are too close to rank with confidence.", "The gap depends on the order: in r²SCAN+U+rVV10 and on the same k-points, another state, with opposed spins and no net moment, has a gap that is 0.17 eV wider.", "Occupations of the d shells' natural orbitals, out of 1 for each spin, with U = 1.7 eV on Mn: Mn, majority 1.00 × 5 and minority 0.10, 0.09, 0.03, 0.02 × 2.", "The band gap is direct, at Γ. Both edges of the gap belong to the majority spin."]}, "run_times": {"relaxation_and_ground_state": ["The learned potential PET-OMat, first guess at the structure, which DFT may not use (13 atoms): 7 s on 4 vCPUs (Intel Xeon).", "r²SCAN+U+rVV10 single point, 6 runs (spin-polarised): from 9 s (13 atoms, 25 k-points) to 37 s (13 atoms, 100 k-points) on 4 vCPUs, summing to 2.2 min.", "r²SCAN+U+rVV10 single point (13 atoms, 108 k-points, spin-polarised): 16 s on 16 vCPUs (Intel Xeon).", "r²SCAN+U+rVV10 relaxation (13 atoms, 25 k-points, spin-polarised, 5 steps): 83 s on 4 vCPUs (Intel Xeon).", "r²SCAN+U+rVV10 single point, 3 runs (13 atoms, spin-polarised, light settings): from 11 s to 13 s (both of those: 25 k-points) on 4 vCPUs (Intel Xeon), summing to 36 s.", "r²SCAN+U+rVV10 single point (26 atoms, 18 k-points, spin-polarised, light settings): 7 s on 16 vCPUs (AMD EPYC).", "r²SCAN+U+rVV10 single point with band energies, 2 runs (13 atoms, 100 k-points, spin-polarised): 21 s (bands at 3 k-points) and 31 s (bands at 39 k-points) on 4 vCPUs (Intel Xeon 6975P-C).", "Together these used 27 vCPU-minutes."]}}